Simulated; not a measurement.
{"formula": "K2TeBr6", "space_group": "P4/mnc", "property": "refractive index and optical absorption", "method": {"name": "r²SCAN+rVV10 by independent particles, moved to HSE06's gap, without excitons, local fields, phonons or spin–orbit coupling", "program": "dft", "known_error": "In our tests on 54 crystals with direct gaps over 1.2 eV, it missed the refractive index measured below the gap by 3% on average, while Abbe numbers were about a quarter too high, and absorption near the edge was often only half the measured."}, "notes": ["The onsets share the error of HSE06's gap. In our tests on 150 semiconductors to which it gave 1 to 4 eV, HSE06 missed the measured gap by 0.3 eV on average, and was up to about 1 eV too narrow in ionic ones.", "The remaining notes are on the crystal's structure and ground state.", "A real form can lie above another if it is made at high pressure or temperature. DFT can also misrank two forms, as r²SCAN puts rutile above anatase, and hcp Co above bcc.", "The gap of a halide in r²SCAN+rVV10 is typically 25 to 35% too narrow, by our tests.", "With spin–orbit coupling a gap in r²SCAN+rVV10 is usually too narrow, so it needn't be nearer the real one than the gap without."], "caution": "Some of these results are doubtful; see the notes after them.", "values": {"refractive_index_at_long_wavelengths": 2.21, "electronic_permittivity": 4.88, "refractive_index_at_589_nm": 2.42, "refractive_index_at_589_nm_by_polarisation": {"across c": 2.43, "along c": 2.41}, "birefringence_at_long_wavelengths": 0.02, "birefringence_at_589_nm": 0.027, "abbe_number": 6.1, "onset_of_direct_absorption_at_1_per_μm_eV": 2.97, "onset_above_band_gap_eV": 0.26, "onset_of_direct_absorption_at_10_per_μm_eV": 3.03, "direct_absorption_at_589_nm_per_μm": 0, "efficiency_of_an_ideal_solar_cell_0.5_μm_thick_by_direct_absorption_percent": 4.4}, "structure": {"cell": {"a": 7.317, "c": 11.037}, "sites": [["K", "4d", 0, 0.5, 0.25], ["Te", "2a", 0, 0, 0], ["Br", "4e", 0, 0, 0.2464], ["Br", "8h", 0.1979, 0.3129, 0]], "relaxed_in": "r²SCAN+rVV10", "starting_structure": "a calculated one from the Materials Project"}, "ground_state": {"method": "r²SCAN+rVV10", "program": "dft", "energy_above_hull_meV_per_atom": 8, "magnetic_order": "none"}, "notes_on_the_results": {"notes": ["Every transition is moved up by 0.43 eV, which makes the least direct gap 2.97 eV, as in HSE06. The band gap in HSE06 is 2.71 eV, and without phonons nothing is absorbed between the two.", "The transition across r²SCAN+rVV10's least direct gap, at R, is allowed: its Kane energy 2|p|²/m is 1.43 eV, as a mean over polarisations (1.3 across c and 1.6 along c). Several states lie at each end, and the Kane energy is summed over those at one end.", "Up to 10 eV, the mean ε₂, smoothed, has peaks of 9.3 at 3.7 eV, 7.1 at 4.7 eV and 5.5 at 8.8 eV.", "Sunlight (AM1.5G) offers 3.9 mA/cm² above the band gap of 2.71 eV, of which a film 500 nm thick on a mirror, with no reflection at its front, absorbs 2.0 by direct transitions. With only the radiative loss of a perfect absorber with that gap, a film's efficiency would be 4.4%.", "Spin–orbit coupling, which is left out, narrows the least direct gap by 0.29 eV, and may move the onsets by as much. The Abbe number would be lower, with the edge so near to blue light.", "The remaining notes are on the crystal's structure and ground state.", "The crystal lies 8 meV per atom above another structure of this formula, a measured one (COD 2107057) in space group P2_1/c."]}, "run_times": {"this_property": ["HSE06 single point with band energies (18 atoms, 18 k-points, bands at 5 k-points): 44 s on 16 vCPUs (AMD EPYC).", "r²SCAN+rVV10 single point with independent-particle optics, 2 runs (18 atoms, 36 k-points): 39 s (1 k-point for the optics, 42 empty bands) and 7.8 min (102 empty bands) on 4 vCPUs (AMD EPYC).", "Together these used 46 vCPU-minutes."]}}